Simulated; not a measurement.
{"formula": "Ag2AlSbSe4", "space_group": "P1", "property": "band gap under pressure", "method": {"name": "r²SCAN+rVV10, from cells of slightly less and more volume with the shape and atoms relaxed, at 0 K", "program": "dft", "known_error": "In our tests of r²SCAN on nine mostly stiff crystals without moments, the gap's dE/d ln V was on average 1.0 eV from the measured one and its dE/dP 7 meV per GPa, though a soft crystal's error per GPa can be many times that."}, "notes": ["The slopes leave out spin–orbit coupling, which can change them.", "The remaining notes are on the crystal's structure and ground state.", "r²SCAN+rVV10 puts Cu's and Ag's filled d levels too high, so such a compound's gap is typically 0.6 to 1.1 eV too narrow, and can close."], "caution": "Some of these results are doubtful; see the notes after them.", "values": {"gap_slope_with_pressure_meV_per_GPa": -93.1, "gap_slope_with_log_volume_eV": 3.1, "least_direct_gap_slope_with_log_volume_eV": null, "hydrostatic_bulk_modulus_GPa": 33.3}, "structure": {"cell": {"a": 5.296, "b": 6.348, "c": 6.963, "alpha": 73.33, "beta": 66.5, "gamma": 91.36}, "sites": [["Ag", "1a", 0, 0, 0], ["Ag", "1a", 0.169, 0.7369, 0.5325], ["Al", "1a", 0.4588, 0.4712, 0.0587], ["Sb", "1a", 0.6204, 0.2241, 0.5496], ["Se", "1a", 0.1102, 0.1372, 0.2955], ["Se", "1a", 0.3749, 0.7735, 0.8175], ["Se", "1a", 0.631, 0.6264, 0.2638], ["Se", "1a", 0.8324, 0.3437, 0.7946]], "relaxed_in": "r²SCAN+rVV10", "starting_structure": "a calculated one from the Alexandria database"}, "ground_state": {"method": "r²SCAN+rVV10", "program": "dft", "energy_above_hull_meV_per_atom": 86, "band_gap_eV": 0.96, "band_gap_with_spin_orbit_eV": 0.91, "magnetic_order": "none"}, "notes_on_the_results": {"notes": ["With 2% less and more volume (steps of 0.02 in ln V), and the shape and atoms relaxed, the pressure changes by +0.68 and −0.65 GPa, which is a bulk modulus of 33.3 GPa. Each 1% of volume changes a by 0.96%, b by −0.01% and c by 0.27%, and the angles too.", "The r²SCAN+rVV10 gap changes by −60 meV when squeezed and by +64 meV when stretched, so dE/d ln V is 3.10 eV and dE/dP is −93.1 meV per GPa.", "The least direct gap changes by −32 meV when squeezed and by +49 meV when stretched. Those make no single slope. The squeezed side alone gives a dE/d ln V of 1.60 eV and the stretched side 2.43, and neither counts as a result.", "The remaining notes are on the crystal's structure and ground state.", "The crystal's relaxation moved far from the starting structure."]}, "run_times": {"this_property": ["r²SCAN+rVV10 relaxation in a fixed cell, 11 runs (8 atoms, 180 k-points): from 17 s (4 steps) to 67 s (7 steps) on 16 vCPUs, summing to 7.5 min.", "r²SCAN+rVV10 single point with band energies, 3 runs (8 atoms, 48 k-points): from 8 s (bands at 109 k-points) to 14 s (bands at 88 k-points) on 16 vCPUs, summing to 35 s.", "Together these used 2.2 vCPU-hours."]}}